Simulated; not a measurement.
{"formula": "AlSb", "space_group": "F-43m", "property": "relaxed structure and ground state", "method": {"name": "MS2", "program": "VASP 6.6.1", "in_general": "The crystal is relaxed with density functional theory in VASP, a plane-wave PAW code, using MS2, a meta-GGA functional, with spin. DFT starts from a learned potential's guess (PET-MAD or PET-OMat) where that lies near the starting structure, and from the starting structure too where the guess goes far. A few collinear magnetic orders are tried wherever a moment survives, and the relaxation keeps the starting symmetry unless such an order lowers it. All this is at 0 K, for perfectly ordered crystals, without zero-point energy, spin–orbit coupling, a Hubbard U or long-range dispersion forces. VASP gives the energies, forces and stresses, and our own optimiser moves the atoms and the cell, with the stress corrected for the finite cutoff. In our tests, runs on one structure settled in states up to 0.17 eV per atom apart, and volumes were up to 8% too small."}, "structure": {"cell": {"a": 6.175}, "sites": [["Al", "4a", 0, 0, 0], ["Sb", "4c", 0.25, 0.25, 0.25]], "relaxed_in": "MS2", "starting_structure": "a measured one from the Crystallography Open Database", "before_relaxation": {"space_group": "F-43m", "cell": {"a": 6.126}, "sites": [["Al", "4a", 0, 0, 0], ["Sb", "4c", 0.25, 0.25, 0.25]]}}, "values": {"volume_Å3_per_atom": 29.43, "density_g_per_cm3": 4.2, "formation_energy_eV_per_atom": -0.235, "band_gap_eV": 1.53, "least_direct_gap_eV": 2.27, "magnetic_order": "none"}, "measured": ["Measured at an unlisted temperature: a = 6.135 Å (Wyckoff, Crystal Structures, volume 1, 1963; COD 9008832). The relaxed volume is 2.0% larger.", "The calculation began from the structure of COD 1010152 (Owen and Preston, Proceedings of the Physical Society of London, 1923, doi:10.1088/1478-7814/36/1/339)."], "notes_on_the_results": {"notes": ["Relaxed AlSb: space group F-43m, 2 atoms in the primitive cell, 29.43 Å³ per atom, 4.20 g/cm³", "Neighbours: Al has 4 Sb at 2.67 Å [tetrahedron]. Sb has 4 Al at 2.67 Å [tetrahedron].", "Formation energy: −0.235 eV per atom, from fcc Al (space group Fm-3m) and rhombohedral Sb (space group R-3m).", "Magnetism: no moments survive from a start with parallel spins.", "Band gap (MS2): 1.53 eV, indirect, from Γ to a point near k = (0.86, 0, 0). The least direct gap is 2.27 eV, at Γ. Here k is in the reciprocal axes of the conventional cell."]}, "run_times": {"this_calculation": ["VASP, MS2 single point, 2 runs (2 atoms): 28 s (7×7×7 k-mesh) and 44 s (5×5×5 k-mesh, spin-polarised, light settings) on 4 vCPUs.", "The learned potential PET-OMat, finite-difference Hessian to precondition DFT's relaxation (2 atoms): 9 s on 4 vCPUs (AMD EPYC).", "VASP, MS2 relaxation (2 atoms, 5×5×5 k-mesh, 3 steps): 73 s on 4 vCPUs (AMD EPYC).", "VASP, MS2 single point with band energies (2 atoms, 6×6×6 k-mesh, bands at 70 k-points): 75 s on 4 vCPUs (AMD EPYC).", "Together these used 15 vCPU-minutes."]}}